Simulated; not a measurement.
{"formula": "AcBiTiO6", "space_group": "P-31c", "property": "refractive index and optical absorption", "method": {"name": "r²SCAN by independent particles, moved to HSE06's gap, without excitons, local fields, phonons or spin–orbit coupling", "program": "dft", "known_error": "In our tests on 54 crystals with direct gaps over 1.2 eV, it missed the refractive index measured below the gap by 3% on average, while Abbe numbers were about a quarter too high, and absorption near the edge was often only half the measured."}, "notes": ["If p, d or f levels of Bi form a band edge, spin–orbit coupling mixes them, which can brighten a weak or forbidden transition, though not one that parity forbids, and can shrink the spread between polarisations.", "The onsets share the error of HSE06's gap. In our tests on 25 oxides of early transition metals to which it gave 2 to 4 eV, HSE06 missed the measured gap, mostly an edge of absorption, by 0.4 eV on average, and was usually too wide.", "The remaining notes are on the crystal's structure and ground state.", "The gap in r²SCAN is typically 20 to 30% too narrow, by our tests."], "structure": {"cell": {"a": 5.389, "c": 10.711}, "sites": [["Bi", "2c", "1/3", "2/3", 0.25], ["Ac", "2b", 0, 0, 0], ["Ti", "2d", "2/3", "1/3", 0.25], ["O", "12i", 0.0171, 0.3858, 0.6442]], "relaxed_in": "r²SCAN", "starting_structure": "a calculated one from the Alexandria database"}, "values": {"refractive_index_at_long_wavelengths": 2.12, "electronic_permittivity": 4.5, "refractive_index_at_589_nm": 2.21, "refractive_index_at_589_nm_by_polarisation": {"across c": 2.27, "along c": 2.09}, "birefringence_at_long_wavelengths": 0.138, "birefringence_at_589_nm": 0.173, "abbe_number": 16, "onset_of_direct_absorption_at_1_per_μm_eV": 3.43, "onset_above_band_gap_eV": 0.11, "onset_of_direct_absorption_at_10_per_μm_eV": 3.93, "direct_absorption_at_589_nm_per_μm": 0, "efficiency_of_an_ideal_solar_cell_0.5_μm_thick_by_direct_absorption_percent": 1.6}, "ground_state": {"method": "r²SCAN", "program": "dft", "energy_above_hull_meV_per_atom": 39, "magnetic_order": "none"}, "notes_on_the_results": {"notes": ["Every transition is moved up by 0.95 eV, which makes the least direct gap 3.34 eV, as in HSE06. That is also its band gap, to within 0.02 eV.", "The transition across r²SCAN's least direct gap, at Γ, is weak: its Kane energy 2|p|²/m is 0.26 eV, as a mean over polarisations (0.39 across c and 0.00 along c). That is summed over the 2 transitions within about 0.03 eV of the lowest. The first transition at that point whose mean Kane energy is 1 eV or more lies 0.57 eV higher.", "Some polarisation reaches 1 per μm at 3.42 eV, and at 3.55 eV all of them do, a spread of 0.13 eV. By axis, it is first reached at 3.42 eV across c and 3.55 eV along c.", "Up to 10 eV, the mean ε₂, smoothed by 0.1 eV, has peaks of 4.5 at 4.3 eV, 3.6 at 5.3 eV, 6.7 at 7.8 eV and 4.8 at 9.1 eV."]}, "run_times": {"this_property": ["HSE06 single point with band energies (18 atoms, 48 k-points, bands at 4 k-points): 40 s on 32 vCPUs (Intel Xeon).", "r²SCAN single point with independent-particle optics, 2 runs (18 atoms, 75 k-points): 31 s (1 k-point for the optics, 61 empty bands) and 13 min (91 empty bands, k·p interpolation between the k-points) on 4 vCPUs (Intel Xeon).", "Together these used 75 vCPU-minutes."]}}